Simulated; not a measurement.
{"formula": "CrRhAs2", "space_group": "Pmc2_1", "property": "orbital make-up of the electronic states", "method": {"name": "r²SCAN, with Löwdin's projections of the states", "program": "our DFT code", "known_error": "In our tests on 61 crystals, our DFT code and VASP agreed within 0.05 eV on a centre and 1 point on a share nine times in ten, but another choice of orbitals often changes a share by 10 to 60% of itself, and typically moves a centre by 0.1 eV, or by 0.3 for an early metal's d and 0.7 for a metal's p."}, "notes": ["Our DFT code projects the states on free atoms' orbitals, made orthogonal by Löwdin's method, and our own script averages over energy, so counts and shares are approximate.", "A shell's centre is the mean energy of the middle 80% of its filled states, over all its element's atoms, and its marks are the means around their 10% and 90% points. Its count includes its share of the bonds, so a formally empty shell has one too.", "Energies are from the Fermi level, and states are counted down to −12 eV, or −17 for Cr 3d, As 4s and As 4p. A shell may have gaps between its marks, so its centre is a mean and needn't be a level. Weight in a distant band can pull a mark far out, and the centre too.", "Densities of states are of both spins, and are converged to about 5%, except beside narrow peaks and in dips. Those at the Fermi level are averaged over about 0.1 eV, so beside a steep edge they take in its tail.", "The rest of the states lies in shells that aren't named, such as most elements' outer s, or in no orbital, as between the atoms. Most metals' empty p shells aren't projected on, so their neighbours' counts and shares take in part of that weight.", "The remaining notes are on the crystal's structure and ground state.", "r²SCAN puts the magnetic metals Cr, Fe and Co too low in energy beside many of their compounds, so one that has been made can seem unstable, most of all where that element is among its competing phases.", "r²SCAN can give a metal moments that are too large, or that the real one lacks, and can choose the wrong order."], "values": {"filled_shells": {"Cr 3d": {"electrons_per_atom": 5.1, "centre_eV": -2.37, "lower_mark_eV": -5.4, "upper_mark_eV": -0.9}, "Rh 4d": {"electrons_per_atom": 8.3, "centre_eV": -3.2, "lower_mark_eV": -5.6, "upper_mark_eV": -1.2}, "As 4s": {"electrons_per_atom": 1.6, "centre_eV": -11.95, "lower_mark_eV": -13.2, "upper_mark_eV": -7.9}, "As 4p": {"electrons_per_atom": 3.5, "centre_eV": -4.26, "lower_mark_eV": -6.5, "upper_mark_eV": -1.5}}, "states_at_the_fermi_level_per_eV_per_atom": 0.38, "mean_states_per_eV_per_atom_in_ranges_from_the_fermi_level": {"−1.5 to 0 eV": 0.61, "−0.3 to 0 eV": 0.31, "0 to 0.3 eV": 0.48, "0 to 1.5 eV": 0.56}, "shares_at_the_fermi_level_percent": {"Cr 3d": 35, "Rh 4d": 30, "As 4p": 26, "As 4s": 5, "the rest": 4}, "states_at_the_fermi_level_per_eV_per_atom_of_its_element": {"Cr 3d": 0.53, "Rh 4d": 0.45, "As 4s": 0.038, "As 4p": 0.2}}, "structure": {"cell": {"a": 3.617, "b": 6.107, "c": 5.672}, "sites": [["Cr", "2a", 0, 0.0495, 0], ["Rh", "2b", 0.5, 0.4516, 0.0098], ["As", "2a", 0, 0.3356, 0.3019], ["As", "2b", 0.5, 0.163, 0.7054]], "relaxed_in": "r²SCAN", "starting_structure": "a calculated one from the Open Quantum Materials Database"}, "ground_state": {"method": "r²SCAN", "program": "our DFT code", "energy_above_hull_meV_per_atom": 49, "magnetic_order": "ferromagnetic"}, "notes_on_the_results": {"notes": ["Within 1.5 eV of the Fermi level the density of states, per eV and atom and averaged over about 0.1 eV, is highest (1.06) at −1.45 eV. Within 1.5 eV of the Fermi level it is lowest (0.25) at −0.35 eV."]}, "run_times": {"this_property": ["Our DFT code, r²SCAN single point with density of states (8 atoms, 360 k-points, 2,376-point k-mesh for the density of states, spin-polarised): 68 s on 16 vCPUs (AMD EPYC)."]}}